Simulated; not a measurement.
{"formula": "Nb3MoRu", "space_group": "Cmcm", "property": "relaxed structure and formation energy", "method": {"name": "r²SCAN", "program": "dft", "known_error": "On alloys and other crystals with few anions or none in our tests, it missed measured formation enthalpies by 0.05 eV per atom and volumes by 1.5% on average. Its competing phases and elements may have used one too. Put on one zero, their energies agreed within 0.13 meV per atom in nine of ten, but about one magnetic run in fifty ended in another state."}, "notes": ["A learned potential took the relaxation's first steps, and DFT finished it. No distortion of lower symmetry was looked for, except any that an order of spins or orbitals brings, so the crystal may be unstable against one.", "The hull is built from a list of measured and predicted phases of these elements, in the same method. Most of those were relaxed by a learned potential and then loosely by DFT, which in a few left the potential's cell as it was.", "In our tests the cohesive energies of 22 transition metals missed by 0.4 eV per atom on average, and a compound carries its elements' errors in proportion.", "The states at the Fermi level are averaged over about 0.1 eV.", "A label such as Nb1 counts that element's sites, in the structure's order.", "The formation energy is relative to bcc Nb, bcc Mo and hcp Ru.", "Our list of phases has no other structure of this formula, so none was compared."], "values": {"formation_energy_eV_per_atom": -0.251, "energy_above_hull_meV_per_atom": 0, "cohesive_energy_eV_per_atom": 6.5, "band_gap_eV": 0.0, "states_at_fermi_level_per_eV_per_atom": 0.43, "unenhanced_sommerfeld_coefficient_mJ_per_K2_per_mol_of_atoms": 1.02, "density_g_per_cm3": 9.53, "volume_Å3_per_atom": 16.58, "magnetic_order": "none", "dimensions_of_bonding": 3, "is_polar": false, "nearest_neighbours_Å": {"Nb–Ru": 2.74, "Nb–Mo": 2.75}, "neighbours": {"Nb1": "3 Ru (2 at 2.74 and 1 at 3.34 Å), 2 Mo at 2.75 Å and 9 Nb at 2.87 to 3.20 Å", "Nb2": "4 Mo at 2.77 Å, 4 Ru at 2.77 Å and 6 Nb (1 at 3.17, 1 at 3.18 and 4 at 3.20 Å)", "Nb3": "2 Ru at 2.75 Å, 3 Mo (2 at 2.76 and 1 at 3.34 Å) and 9 Nb at 2.86 to 3.20 Å", "Mo": "9 Nb (8 at 2.75 to 2.77 and 1 at 3.34 Å) and 5 Ru (4 at 3.20 and 1 at 3.21 Å)", "Ru": "9 Nb (8 at 2.74 to 2.77 and 1 at 3.34 Å) and 5 Mo (4 at 3.20 and 1 at 3.21 Å)"}, "lowest_mixture_of_other_formulas": [{"formula": "Nb3Mo2Ru", "space_group": "Cmmm", "share_of_atoms": 0.6, "formation_energy_eV_per_atom": -0.234, "structure_is_from": "Alexandria"}, {"formula": "Nb3Ru", "space_group": "P4/mmm", "share_of_atoms": 0.4, "formation_energy_eV_per_atom": -0.247, "structure_is_from": "OQMD"}], "energy_above_that_mixture_meV_per_atom": -11}, "structure": {"cell": {"a": 4.523, "b": 16.225, "c": 4.517}, "sites": [["Nb", "4c", 0, 0.0549, 0.25], ["Nb", "4c", 0, 0.2502, 0.25], ["Nb", "4c", 0, 0.4459, 0.25], ["Mo", "4c", 0, 0.6514, 0.25], ["Ru", "4c", 0, 0.8491, 0.25]], "relaxed_in": "r²SCAN", "before_relaxation": {"source": "a calculated one from the Alexandria database", "space_group": "Cmcm", "cell": {"a": 4.546, "b": 16.285, "c": 4.543}, "sites": [["Nb", "4c", 0, 0.0542, 0.25], ["Nb", "4c", 0, 0.2501, 0.25], ["Nb", "4c", 0, 0.4462, 0.25], ["Mo", "4c", 0, 0.6514, 0.25], ["Ru", "4c", 0, 0.8493, 0.25]]}}, "notes_on_the_results": {"notes": ["The relaxed crystal is itself among the listed phases, one from Alexandria.", "No lower state came from starting with parallel spins."]}, "run_times": {"relaxation_and_ground_state": ["The learned potential PET-MAD, first guess at the structure, which DFT may not use (10 atoms): 8 s on 4 vCPUs (AMD EPYC).", "r²SCAN single point, 5 runs (10 atoms): from 6 s (224 k-points, light settings) to 15 s (75 k-points, spin-polarised) on 4 vCPUs, summing to 54 s.", "r²SCAN relaxation, 2 runs (10 atoms, 5 steps): 11 s (224 k-points) and 45 s (512 k-points) on 4 vCPUs (AMD EPYC).", "r²SCAN single point with band energies (10 atoms, 280 k-points, bands at 238 k-points): 21 s on 4 vCPUs (AMD EPYC 9R45).", "Together these used 9.3 vCPU-minutes."]}}